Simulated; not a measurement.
{"formula": "MnTi2Te6", "space_group": "C2/m", "property": "Bader charges", "method": {"name": "r²SCAN+rVV10, with Bader's analysis of the density", "program": "our DFT code", "known_error": "In our tests on over 100 crystals, our DFT code's and VASP's mean charges of an element differed by 0.01 e in the median, and by about 0.3 e at most, in perchlorates, where our DFT code's match a calculation with all the electrons."}, "notes": ["Sites are numbered by element in the order of the structure's list, and are given only where an element's atoms differ by 0.05 e or more.", "A Bader charge is not an oxidation state: in a salt it's usually smaller, and in an alloy it also counts how the atoms share the space.", "Our own script averages the atoms' charges, and gives any maximum of the density on a bond between two like atoms of a non-metal or metalloid to those atoms.", "Electrons between the atoms, as in an electride, count as an atom's unless the density has a maximum there.", "The values leave out spin–orbit coupling.", "The remaining notes are on the crystal's structure and ground state.", "r²SCAN+rVV10 can give a metal moments that are too large, or that the real one lacks, and can choose the wrong order."], "structure": {"cell": {"a": 14.449, "b": 3.832, "c": 9.23, "beta": 107.03}, "sites": [["Mn", "2a", 0, 0, 0], ["Ti", "4i", 0.329, 0, 0.6628], ["Te", "4i", 0.0279, 0, 0.3038], ["Te", "4i", 0.3119, 0, 0.3571], ["Te", "4i", 0.3607, 0, 0.9711]], "relaxed_in": "r²SCAN+rVV10", "starting_structure": "a calculated one from the Alexandria database"}, "values": {"mean_charges_e": {"Mn": 0.87, "Ti": 1.49, "Te": -0.64}, "charges_of_unlike_sites_e": {"Te1": -0.62, "Te2": -0.75, "Te3": -0.54}, "mean_basin_volumes_Å3": {"Mn": 12.3, "Ti": 10.9, "Te": 35.0}}, "ground_state": {"method": "r²SCAN+rVV10", "program": "our DFT code", "energy_above_hull_meV_per_atom": 18, "magnetic_order": "ferromagnetic"}, "run_times": {"this_property": ["Our DFT code, r²SCAN+rVV10 single point with Bader charges (9 atoms, 432 k-points, spin-polarised): 57 s on 16 vCPUs (AMD EPYC)."]}}